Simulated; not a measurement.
{"formula": "Y2TiTe4", "space_group": "C2/m", "property": "Bader charges", "method": {"name": "r²SCAN+rVV10, with Bader's analysis of the density", "program": "our DFT code", "known_error": "In our tests on over 100 crystals, our DFT code's and VASP's mean charges of an element differed by 0.01 e in the median, and by about 0.3 e at most, in perchlorates, where our DFT code's match a calculation with all the electrons."}, "notes": ["A Bader charge is not an oxidation state: in a salt it's usually smaller, and in an alloy it also counts how the atoms share the space.", "Our own script averages the atoms' charges, and gives any maximum of the density on a bond between two like atoms of a non-metal or metalloid to those atoms.", "The values leave out spin–orbit coupling.", "The remaining notes are on the crystal's structure and ground state.", "Without a U, the gap in r²SCAN+rVV10 of a compound with moments on an open d shell can be several times too narrow.", "r²SCAN+rVV10 can choose the wrong magnetic order, or give one to a crystal that really has none."], "structure": {"cell": {"a": 15.408, "b": 4.256, "c": 7.493, "beta": 118.7}, "sites": [["Y", "4i", 0.2577, 0, 0.2715], ["Ti", "2a", 0, 0, 0], ["Te", "4i", 0.111, 0, 0.4365], ["Te", "4i", 0.3789, 0, 0.0378]], "relaxed_in": "r²SCAN+rVV10", "starting_structure": "a calculated one from the Alexandria database"}, "values": {"mean_charges_e": {"Y": 1.81, "Ti": 1.28, "Te": -1.22}, "mean_basin_volumes_Å3": {"Y": 16.3, "Ti": 13.4, "Te": 42.4}}, "ground_state": {"method": "r²SCAN+rVV10", "program": "our DFT code", "energy_above_hull_meV_per_atom": 36, "magnetic_order": "antiferromagnetic"}, "run_times": {"this_property": ["Our DFT code, r²SCAN+rVV10 single point with Bader charges (14 atoms, 100 k-points, spin-polarised): 76 s on 16 vCPUs (AMD EPYC)."]}}